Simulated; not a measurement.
{"formula": "Zn(O2)Cl2", "space_group": "P-1", "property": "effective masses", "method": {"name": "r²SCAN+rVV10 without spin–orbit coupling or phonons, as the bare bands' conductivity masses, averaged over each edge's carriers at 300 K", "program": "The DFT code and BoltzTraP2 26.3.1"}, "notes": ["A carrier's mass is the harmonic mean over directions.", "The distance to the next band is the least at one k-point, among the states within 0.1 eV of the edge.", "The moments are held in their order, which a real crystal may have lost at 300 K. Another order, even of nearly the same energy, can halve or double a heavy mass.", "Values are capped at 50 mₑ. A heavier mass is only rough, and the interpolation's noise can make it far too light.", "The remaining notes are on the crystal's structure and ground state.", "Where the moments lie on non-metals, the gap in r²SCAN+rVV10 can be far narrower than a hybrid functional's.", "r²SCAN+rVV10 can choose the wrong magnetic order, or give one to a crystal that really has none."], "caution": "Some of these results are doubtful; see the notes after them.", "values": {"electron_mass_mₑ": 14, "electron_masses_by_direction_mₑ": {"along b": 4.9, "normal to the bc plane": "over 50", "at 3° from c": "over 50"}, "electron_mass_within_layers_mₑ": 9.5, "electron_density_of_states_mass_mₑ": 14, "effective_density_of_conduction_states_at_300_K_per_cm3": 1.3e+21, "distance_to_the_next_conduction_band_of_its_spin_eV": 0.02, "hole_mass_mₑ": 25, "hole_masses_by_direction_mₑ": {"at 6° from b": 11, "at 6° from the normal to the bc plane": "over 50", "at 3° from c": "over 50"}, "hole_mass_within_layers_mₑ": 19, "hole_density_of_states_mass_mₑ": 19, "effective_density_of_valence_states_at_300_K_per_cm3": 2e+21, "distance_to_the_next_valence_band_of_its_spin_eV": 0.01}, "structure": {"cell": {"a": 3.519, "b": 3.528, "c": 9.017, "alpha": 92.68, "beta": 91.81, "gamma": 119.64}, "sites": [["Zn", "1a", 0, 0, 0], ["Cl", "2i", 0.3615, 0.6994, 0.1518], ["O", "2i", 0.089, 0.1163, 0.4506]], "relaxed_in": "r²SCAN+rVV10", "starting_structure": "a calculated one from the Alexandria database"}, "ground_state": {"method": "r²SCAN+rVV10", "program": "dft", "energy_above_hull_meV_per_atom": 16, "magnetic_order": "antiferromagnetic"}, "notes_on_the_results": {"notes": ["Electrons: 4.89 mₑ along b, 170 normal to the bc plane and 460 at 3° from c, with a harmonic mean of 14.1. Within the layers the mass runs from 4.89 mₑ along b to 170 at 4° from the normal to the bc plane, with a harmonic mean of 9.50, or 8.90 with the heavier counted as 50. Their density-of-states mass, with all bands and valleys, is 13.6 mₑ. At the edge's own wavevector, the next band of its spin lies 0.16 eV higher. Among the states within 0.1 eV of the edge, that vertical distance falls to about 0.02 eV.", "Holes: 11.2 mₑ at 6° from b, 55 at 6° from the normal to the bc plane and 79 at 3° from c, with a harmonic mean of 25.0. Within the layers the mass runs from 11.2 mₑ at 5° from b to 55 at 7° from the normal to the bc plane, with a harmonic mean of 18.7, or 18.3 with the heavier counted as 50. Their density-of-states mass, with all bands and valleys, is 18.6 mₑ. At the edge's own wavevector, the next band of its spin lies 0.07 eV lower. Among the states within 0.1 eV of the edge, that vertical distance falls to about 0.01 eV.", "The magnetic cell is twice as large as the crystal's primitive cell. That folds the bands, so the next band can be the same one, brought from another wavevector.", "The remaining notes are on the crystal's structure and ground state.", "The crystal's relaxation began in space group C2/m with 5 atoms in the primitive cell, and didn't keep that symmetry."], "on_the_method": {"known_error": "We have no test on magnets or on bands as narrow as its electrons' and holes', whose masses depend strongly on the functional, and whose real carriers often hop as small polarons."}}, "run_times": {"this_property": ["r²SCAN+rVV10 single point with band energies, 4 runs (10 atoms, 192 k-points, spin-polarised): from 16 s (bands at 304 k-points) to 27 s (bands at 320 k-points) on 16 vCPUs (Intel Xeon), summing to 87 s.", "BoltzTraP2, band interpolation and Boltzmann transport (10 atoms, 8 bands, 406 irreducible k-points): 5 s on 4 vCPUs (AMD EPYC).", "Together these used 24 vCPU-minutes."]}}